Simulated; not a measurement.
{"material": "amorphous SiO₂/largely crystalline HfO₂ with an oxide layer of 50% Al and 50% Lu", "family": "dipole layers between amorphous silica and largely crystalline hafnia", "design": {"dopant": "Al", "codopant": "Lu", "share": 50}, "added_cations_1e14_per_cm2": {"Al": 3.63, "Lu": 3.63}, "method": "Learned potentials made this structure. NEP89 quenched the two films, and PET-MAD relaxed them, and then, with every mass set to 25 u, melted the middle of the stack at 5000 K, held it at 3200 K for 4.5 ps, cooled it to 1400 K in 9 ps and then to 100 K, and relaxed it. r²SCAN at 500 eV (PAW, Γ point, dipole correction) then relaxed it for up to 12 steps, towards 0.12 eV/Å. Atoms tagged 0 stayed where the potentials put them, and those tagged 2 moved as one body. The undoped stacks' and crystalline oxides' values were calculated beforehand in the DFT code, with the same PAW files. A threshold shift is the vacuum step of a blank, which is the same stack with a layer of HfO₂, less this stack's.", "check_against_measurements": "This method missed its check: for six elements, differences between mean shifts were 0.32 V off, where 0.25 was allowed and predicting no change gives 0.44. That supports a large change's direction, and not its size. The other quantities are unchecked. Measured with Al alone, in other stacks: +40 mV for each 10¹⁴/cm² (Suarez-Segovia et al., IEEE Electron Device Letters), and +0.12 V for 0.56 nm of its oxide (Zheng et al., IEEE Transactions on Electron Devices, 2022). No measured shift was compared for Lu.", "limits": "There is no silicon channel, gate metal or fixed charge, and the layer was put at the interface by hand. The potentials have no explicit long-range electrostatics. PET-MAD's energies favour large dipoles more than r²SCAN's do, so it probably exaggerates differences between layers. The slab's free faces can set its gap. The melt's height is fixed by an assumed volume for each oxide, which the added thickness mostly repeats.", "note": "This is one small glass. Its step scatters from glass to glass by 0.6 to 1.2 V, depending on the layer, so only the mean of many is a prediction. A state's shares are as the DFT code divides it among the atoms, and another division would give other shares.", "zero_of_the_shifts": "The blank only adds HfO₂ to HfO₂, which should shift nothing, yet its vacuum step lies 0.26 ± 0.05 V from that of the stack with no layer, for an unknown cause. So the zero of these shifts is unsure by about that much, and those from the blank were mostly more negative than the measured ones. This layer's mean shift is negative from the blank and positive from the stack with no layer, so the calculation doesn't show which way it moves a threshold.", "threshold_shift_of_all_cells_V": {"mean": -0.135, "standard_error": 0.084, "cells": 128, "mean_from_the_stack_with_no_layer": 0.13}, "r2SCAN": {"vacuum_step_hafnia_less_silica_eV": 0.131, "slab_gap_eV": 2.839, "highest_filled_state_shares": {"O": 0.93, "Si": 0.0, "Hf": 0.03, "Al": 0.02, "Lu": 0.02}, "lowest_empty_state_shares": {"O": 0.53, "Si": 0.47, "Hf": 0.0, "Al": 0.0, "Lu": 0.0}, "threshold_shift_V": -1.771, "largest_force_left_eV_per_angstrom": 0.052, "dopants": {"Al": {"effective_coordination_number": 4.29, "oxygen_bond_angstrom": 1.796, "share_of_its_oxygens_on_Si": 0.25, "share_of_its_oxygens_on_Hf": 0.69}, "Lu": {"effective_coordination_number": 5.25, "oxygen_bond_angstrom": 2.195, "share_of_its_oxygens_on_Si": 0.16, "share_of_its_oxygens_on_Hf": 0.84}}, "Si_O_Si_bridges": 42, "oxygens_on_one_Si": 11, "O_O_bonds": 0}, "HSE06_on_that_structure": {"vacuum_step_hafnia_less_silica_eV": 0.043, "slab_gap_eV": 3.879}, "structure_from_the_learned_potentials": {"cell_angstrom": [10.5, 10.5, 29.0], "elements": "O O Si O Si O Si O O O O Si O Si O O Si O O O O O O Si O O O O Si O O O Si Si Si O O Si O O Si O Si O O Si Si O O Si O Si Si O Si Si O O O O O O O O O O O Si O O Si Si O O Hf Hf O O O Hf Hf O O O O Hf Hf O Hf O Hf Hf O O O O O O O Hf Hf O O O O O O O O O Hf Hf O O O Hf Hf O O Hf O Hf O O O O Hf O Hf Hf O Hf Hf O O O O O Hf O Hf O O O Al O O O Lu O Al O Al Lu O O O O O O Lu Lu O Al", "tags": "00001100111011010101000000110000100001011011001110101111010001100100101011122122111212212221211121221111211112211212122221222111222112221212122111111111111111111111", "positions_angstrom": [[2.664, 7.051, 7.61], [5.564, 3.476, 8.082], [6.219, 0.589, 7.112], [2.446, 10.055, 9.022], [1.203, 2.562, 11.701], [5.682, 9.082, 11.226], [6.163, 3.412, 6.581], [1.375, 8.033, 5.578], [8.157, 7.752, 12.606], [6.518, 6.75, 10.17], [0.261, 7.279, 12.125], [8.824, 4.387, 7.399], [2.662, 1.842, 11.738], [4.185, 2.408, 11.787], [7.292, 1.156, 8.224], [6.441, 7.959, 15.487], [5.41, 6.345, 6.088], [9.035, 1.003, 14.325], [6.736, 7.254, 5.779], [9.664, 0.111, 9.274], [0.376, 8.959, 7.829], [8.032, 5.595, 8.079], [9.531, 3.603, 8.64], [0.558, 3.048, 8.662], [3.46, 4.846, 8.66], [6.916, 9.828, 6.377], [4.401, 3.154, 13.21], [7.514, 0.346, 10.856], [0.179, 8.973, 6.231], [4.008, 6.889, 5.394], [3.392, 2.081, 8.682], [5.607, 4.732, 5.764], [2.288, 0.866, 15.482], [7.649, 8.38, 6.569], [3.836, 6.4, 8.538], [9.908, 4.815, 6.259], [5.872, 1.86, 6.115], [0.978, 8.753, 12.159], [5.21, 6.528, 7.686], [0.721, 9.214, 10.62], [10.394, 0.762, 13.517], [7.77, 8.082, 8.18], [6.193, 10.473, 11.882], [9.067, 6.912, 10.149], [9.162, 8.438, 5.932], [3.307, 0.58, 8.06], [7.792, 6.787, 9.174], [0.118, 9.702, 13.142], [6.501, 0.074, 13.488], [0.934, 4.253, 6.153], [1.597, 10.233, 16.372], [4.21, 3.451, 8.946], [8.163, 0.494, 9.434], [4.82, 6.922, 12.37], [0.765, 9.786, 9.157], [5.279, 7.501, 10.963], [0.987, 2.714, 5.532], [1.253, 3.816, 12.675], [1.383, 4.032, 7.683], [1.86, 5.415, 5.52], [4.829, 0.07, 7.808], [1.037, 3.003, 10.151], [10.476, 1.57, 12.08], [2.594, 0.757, 6.605], [7.766, 3.491, 6.6], [4.505, 3.423, 10.544], [0.278, 0.039, 5.724], [2.464, 6.873, 5.99], [5.146, 1.136, 11.535], [0.528, 1.597, 7.913], [9.177, 6.834, 11.776], [1.073, 1.298, 6.383], [6.666, 0.052, 16.188], [10.263, 1.529, 17.817], [4.41, 5.09, 19.194], [2.586, 8.638, 23.186], [1.116, 8.641, 21.792], [8.112, 3.55, 18.856], [9.086, 8.649, 21.585], [2.588, 1.636, 23.185], [4.046, 8.578, 19.27], [2.104, 1.216, 18.875], [2.349, 5.953, 13.616], [1.44, 10.39, 23.606], [7.408, 1.157, 18.629], [2.587, 5.134, 23.183], [0.004, 3.388, 22.07], [10.407, 3.35, 19.959], [7.841, 5.14, 23.17], [3.885, 6.887, 23.555], [5.25, 6.889, 22.08], [9.145, 1.761, 19.419], [3.884, 10.388, 23.56], [5.247, 3.353, 19.944], [8.269, 6.42, 16.505], [2.194, 8.903, 19.066], [9.087, 1.639, 21.588], [6.886, 2.608, 15.665], [1.119, 5.137, 21.787], [5.248, 10.388, 22.082], [9.271, 5.143, 19.484], [10.263, 6.907, 20.017], [10.05, 8.509, 17.794], [2.455, 2.34, 16.188], [3.832, 8.642, 21.599], [4.181, 6.77, 17.778], [5.019, 6.907, 20.011], [9.972, 6.97, 14.729], [7.878, 6.582, 19.225], [6.362, 8.64, 21.786], [5.251, 3.388, 22.079], [6.59, 2.896, 17.707], [5.059, 1.59, 17.839], [6.364, 1.637, 21.793], [9.977, 10.315, 19.853], [0.006, 6.889, 22.068], [8.895, 8.384, 19.475], [9.137, 6.892, 23.538], [6.694, 10.387, 23.604], [7.839, 8.64, 23.171], [9.09, 5.141, 21.585], [0.4, 5.527, 13.621], [1.44, 3.389, 23.606], [9.136, 10.392, 23.548], [3.836, 1.636, 21.599], [10.459, 5.072, 17.892], [0.914, 10.168, 18.21], [6.989, 5.389, 14.032], [7.842, 1.638, 23.175], [0.002, 10.392, 22.072], [3.884, 3.384, 23.555], [5.041, 9.45, 15.466], [3.865, 1.81, 19.433], [6.364, 5.14, 21.785], [6.695, 3.392, 23.601], [1.443, 6.886, 23.601], [5.842, 4.765, 17.767], [9.135, 3.39, 23.541], [7.868, 6.982, 14.516], [3.836, 5.135, 21.599], [10.381, 6.73, 16.719], [1.118, 1.64, 21.79], [6.696, 6.891, 23.599], [4.895, 10.41, 19.842], [7.397, 0.984, 14.893], [3.867, 7.83, 14.957], [3.995, 4.972, 15.559], [4.038, 7.263, 9.886], [6.562, 7.038, 17.568], [7.143, 8.963, 18.587], [6.226, 10.442, 18.027], [1.771, 6.827, 16.532], [3.416, 6.558, 16.166], [5.672, 4.082, 14.646], [3.72, 0.367, 14.923], [2.501, 8.605, 12.552], [1.247, 1.302, 14.272], [4.802, 9.33, 17.453], [9.28, 5.349, 12.393], [0.673, 4.466, 15.287], [2.528, 3.761, 14.523], [1.155, 3.214, 17.746], [2.95, 3.8, 18.811], [3.39, 7.306, 13.307]]}, "structure_after_r2SCAN": {"cell_angstrom": [10.5, 10.5, 29.0], "elements": "O O Si O Si O Si O O O O Si O Si O O Si O O O O O O Si O O O O Si O O O Si Si Si O O Si O O Si O Si O O Si Si O O Si O Si Si O Si Si O O O O O O O O O O O Si O O Si Si O O Hf Hf O O O Hf Hf O O O O Hf Hf O Hf O Hf Hf O O O O O O O Hf Hf O O O O O O O O O Hf Hf O O O Hf Hf O O Hf O Hf O O O O Hf O Hf Hf O Hf Hf O O O O O Hf O Hf O O O Al O O O Lu O Al O Al Lu O O O O O O Lu Lu O Al", "tags": "00001100111011010101000000110000100001011011001110101111010001100100101011122122111212212221211121221111211112211212122221222111222112221212122111111111111111111111", "positions_angstrom": [[2.664, 7.051, 7.61], [5.564, 3.476, 8.082], [6.219, 0.589, 7.112], [2.446, 10.055, 9.022], [1.344, 2.179, 11.579], [5.729, 8.969, 11.164], [6.163, 3.412, 6.581], [1.375, 8.033, 5.578], [8.237, 7.306, 12.537], [6.551, 6.661, 10.112], [0.399, 6.934, 11.917], [8.824, 4.387, 7.399], [2.837, 1.557, 11.491], [4.31, 2.228, 11.71], [7.292, 1.156, 8.224], [6.653, 7.258, 15.368], [5.41, 6.345, 6.088], [9.325, 0.642, 14.262], [6.736, 7.254, 5.779], [9.75, 0.082, 9.29], [0.376, 8.959, 7.829], [8.032, 5.595, 8.079], [9.531, 3.603, 8.64], [0.558, 3.048, 8.662], [3.46, 4.846, 8.66], [6.916, 9.828, 6.377], [4.453, 2.817, 13.208], [7.627, 0.154, 10.785], [0.179, 8.973, 6.231], [4.008, 6.889, 5.394], [3.392, 2.081, 8.682], [5.607, 4.732, 5.764], [2.635, 0.306, 15.258], [7.649, 8.38, 6.569], [3.836, 6.4, 8.538], [9.908, 4.815, 6.259], [5.872, 1.86, 6.115], [1.11, 8.4, 12.053], [5.21, 6.528, 7.686], [0.824, 8.972, 10.555], [10.63, 0.324, 13.411], [7.77, 8.082, 8.18], [6.331, 10.315, 11.822], [9.147, 6.878, 10.035], [9.162, 8.438, 5.932], [3.307, 0.58, 8.06], [7.821, 6.778, 9.15], [0.199, 9.251, 13.066], [6.747, -0.199, 13.379], [0.934, 4.253, 6.153], [1.98, 9.628, 16.118], [4.21, 3.451, 8.946], [8.232, 0.444, 9.38], [4.992, 6.741, 12.329], [0.796, 9.717, 9.179], [5.34, 7.398, 10.937], [0.987, 2.714, 5.532], [1.355, 3.334, 12.656], [1.383, 4.032, 7.683], [1.86, 5.415, 5.52], [4.829, 0.07, 7.808], [1.039, 2.87, 10.141], [10.697, 1.098, 11.94], [2.594, 0.757, 6.605], [7.766, 3.491, 6.6], [4.548, 3.358, 10.538], [0.278, 0.039, 5.724], [2.464, 6.873, 5.99], [5.372, 1.047, 11.451], [0.528, 1.597, 7.913], [9.288, 6.541, 11.619], [1.073, 1.298, 6.383], [7.067, -0.655, 16.047], [10.65, 0.672, 17.639], [4.809, 4.312, 19.029], [3.124, 7.796, 22.976], [1.654, 7.798, 21.582], [8.562, 2.746, 18.728], [9.624, 7.807, 21.375], [3.126, 0.794, 22.975], [4.458, 7.772, 19.138], [2.531, 0.397, 18.668], [2.526, 5.542, 13.351], [1.978, 9.547, 23.396], [7.789, 0.37, 18.533], [3.125, 4.292, 22.973], [0.542, 2.545, 21.86], [10.891, 2.494, 19.755], [8.379, 4.297, 22.96], [4.423, 6.044, 23.345], [5.788, 6.046, 21.87], [9.561, 0.905, 19.244], [4.422, 9.545, 23.35], [5.77, 2.554, 19.676], [8.529, 5.627, 16.262], [2.632, 8.165, 18.885], [9.625, 0.796, 21.378], [7.155, 1.976, 15.663], [1.657, 4.294, 21.577], [5.786, 9.546, 21.872], [9.762, 4.336, 19.282], [10.764, 6.076, 19.809], [10.416, 7.729, 17.573], [2.727, 1.784, 15.993], [4.37, 7.8, 21.389], [4.438, 6.066, 17.714], [5.577, 6.078, 19.796], [10.119, 6.47, 14.466], [8.383, 5.752, 18.961], [6.9, 7.797, 21.576], [5.789, 2.545, 21.869], [6.94, 2.154, 17.722], [5.437, 0.775, 17.676], [6.902, 0.794, 21.583], [10.458, 9.484, 19.657], [0.544, 6.046, 21.858], [9.367, 7.559, 19.259], [9.675, 6.049, 23.328], [7.232, 9.544, 23.394], [8.377, 7.797, 22.961], [9.628, 4.298, 21.374], [0.583, 5.163, 13.261], [1.978, 2.546, 23.396], [9.674, 9.549, 23.338], [4.374, 0.793, 21.389], [10.909, 4.214, 17.674], [1.296, 9.304, 17.931], [7.116, 4.681, 13.864], [8.38, 0.795, 22.965], [0.54, 9.549, 21.862], [4.422, 2.541, 23.345], [5.369, 8.864, 15.382], [4.274, 0.981, 19.264], [6.902, 4.297, 21.575], [7.233, 2.549, 23.39], [1.981, 6.043, 23.391], [6.142, 4.024, 17.496], [9.673, 2.548, 23.331], [8.022, 6.286, 14.348], [4.374, 4.292, 21.389], [10.672, 5.8, 16.358], [1.656, 0.797, 21.58], [7.234, 6.048, 23.389], [5.395, 9.595, 19.663], [7.691, 0.46, 14.83], [4.063, 7.338, 14.906], [4.111, 4.498, 15.484], [4.057, 7.221, 9.898], [6.919, 6.295, 17.442], [7.574, 8.169, 18.43], [6.625, 9.654, 17.933], [1.994, 6.375, 16.39], [3.636, 6.074, 16.12], [5.848, 3.487, 14.79], [4.097, -0.17, 14.758], [2.616, 8.24, 12.492], [1.573, 0.756, 14.06], [5.19, 8.58, 17.331], [9.442, 4.992, 12.029], [0.752, 4.22, 15.044], [2.634, 3.367, 14.47], [1.58, 2.318, 17.805], [3.383, 2.954, 18.789], [3.528, 6.947, 13.256]]}, "run_times": ["melt and quench of 2 cells with the learned potential PET-MAD, 64 runs (164 atoms): 1,995 to 9,779 s each on 4 vCPUs (AMD EPYC, Intel Xeon).", "r²SCAN relaxation, 128 runs (164 atoms): 112 to 1,323 s each on 16 vCPUs (AMD EPYC, Intel Xeon).", "HSE06 single point, 4 runs (164 atoms): 465 to 847 s each on 16 vCPUs (AMD EPYC, Intel Xeon)."]}